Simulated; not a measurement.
{"formula": "Cu2B2SeS3", "space_group": "C2", "property": "point defect", "of": {"defect": "B vacancy"}, "method": {"name": "HSE06 supercell at one k-point, with the atoms held where r²SCAN left them after a search in PBEsol, and corrected for its size", "program": "VASP 6.6.1, with our DFT code for the band gap and the permittivities, and pydefect 0.10.1 for the correction", "known_error": "This sort of defect wasn't checked systematically, but donors' levels deeper than 0.1 eV were 0.3 eV from measured ones on average, and anion vacancies' 0.5 eV."}, "notes": ["Charges from +3 to −3 were calculated, in a supercell of 64 atoms whose images lie 10.2 Å apart. There, at one mean-value k-point, away from Γ, VASP relaxed 46 defect structures with PBEsol, and then, with r²SCAN, the best at each charge that the defect held. A relaxation stops, often at its first step in the second functional, once it is predicted to gain under 4 meV more in the first or 8 meV in the second, and that gain is counted. One that runs out of steps may have up to 50 meV left. The size correction (after Kumagai and Oba) uses a static permittivity of 9.2 to 9.5 by axis.", "VASP then ran HSE06 on six of the defect's structures and on the perfect cell, with the atoms held. Those are the states that were stable in r²SCAN or might become so, and the hybrid hasn't tested any other charge. The valence-band top is the perfect cell's highest level, moved by r²SCAN's step from its k-point to the true top, and the gap of 2.6 eV is HSE06's by our DFT code.", "At a charge of −1 or above, the vacancy's holes can bond the anions around it in many ways. So further starting structures brought those anions together, or moved one towards the empty site. The most promising new structures, if any, were also relaxed in r²SCAN, and count where it finds them clearly lower. A still lower one isn't ruled out.", "Only the nearest neighbours are listed, so longer bonds may be left out.", "The remaining notes are on the crystal's structure and ground state.", "r²SCAN puts Cu's and Ag's filled d levels too high, so such a compound's gap is typically 0.6 to 1.1 eV too narrow, and can close."], "caution": "Some of these results are doubtful; see the notes after them.", "structure": {"cell": {"a": 10.436, "b": 5.014, "c": 5.116, "beta": 118.37}, "sites": [["Cu", "4c", 0.1335, 0, 0.8728], ["B", "4c", 0.1283, 0.5226, 0.3879], ["Se", "2a", 0, 0.3104, 0], ["S", "2b", 0, 0.7168, 0.5], ["S", "4c", 0.2499, 0.7674, 0.3059]], "relaxed_in": "r²SCAN", "starting_structure": "a calculated one from the Open Quantum Materials Database"}, "values": {"host_band_gap_eV": 2.57, "stable_charges": null, "transition_levels": [{"charges": "+1/-1", "above_valence_band_eV": null, "below_conduction_band_eV": null}, {"charges": "-1/-2", "above_valence_band_eV": null, "below_conduction_band_eV": null}, {"charges": "-2/-3", "above_valence_band_eV": null, "below_conduction_band_eV": null}]}, "ground_state": {"method": "r²SCAN", "program": "our DFT code", "energy_above_hull_meV_per_atom": 21, "magnetic_order": "none"}, "notes_on_the_results": {"notes": ["The study in r²SCAN has these doubts. The closed shell at a charge of −1 came out unstable beside a stable open one, from whose structure it wasn't started. So a lower form or spin of it may have been missed, and its energy and levels aren't settled. The hybrid ran only on its structures, so a level beside a charge of −1 isn't settled here either.", "A carrier that is widely spread in r²SCAN isn't shown to be localised in the hybrid. In so small a cell its exchange with itself and the size correction then make its level too deep, so that isn't settled. In our tests such acceptors came out 0.15 to 0.35 eV deeper than measured.", "As the Fermi level rises through the gap, the defect's charge seems to go from +1 to −1, then −2, then −3. (+1/−1) isn't settled, and came out 0.33 eV above the valence-band top and 2.24 eV below the conduction-band bottom. It takes more than one electron at once (negative U), and there the charge 0 lies 0.14 eV higher. (−1/−2) isn't settled, and came out 0.69 eV above the valence-band top and 1.88 eV below the conduction-band bottom. (−2/−3) isn't settled, and came out 1.32 eV above the valence-band top and 1.25 eV below the conduction-band bottom.", "Counting from the valence-band top, the study from r²SCAN's energies, in the same gap, has (+1/0) at 0.37 eV; (0/−2) at 0.82 eV; (−2/−3) at 0.97 eV. Not all of that study's levels are settled.", "At a charge of −3, its 3 nearest S (at first 1.95 Å away) move about 0.1 Å outwards, and its nearest Se (at first 2.08 Å away) moves by under 0.05 Å on average. At a charge of −2, with one unpaired electron, its 3 nearest S (at first 1.95 Å away) move about 0.1 Å outwards, and its nearest Se (at first 2.08 Å away) moves about 0.05 Å outwards. At a charge of −1, its 3 nearest S (at first 1.95 Å away) move about 0.1 Å outwards, and its nearest Se (at first 2.08 Å away) moves about 0.05 Å outwards. At a charge of +1, one Se atom nearby moves 1.1 Å towards the site, and then has 1 Cu at 2.30 Å and 2 S at 2.39 Å.", "At a charge of +1, HSE06 leaves a force of 1.1 eV/Å, net of any in the perfect cell, on an atom, so that state might gain up to some tenths of an eV by relaxing. At a charge of −1 a carrier has a wide orbital, which in so small a cell gains up to 0.14 eV too much by exchange with itself, so it may be bound that much less.", "HSE06 often makes so wide a gap too narrow, by a few tenths of an eV or, in the widest, by over 2 eV, so levels may lie further from one edge or both than is given, and one just inside the true gap may be missed."]}, "run_times": {"this_property": ["Our DFT code, r²SCAN single point (8 atoms, 75 k-points): 9 s on 4 vCPUs (AMD EPYC).", "Our DFT code, HSE06 single point with band energies (8 atoms, 75 k-points, bands at 3 k-points): 45 s on 16 vCPUs (AMD EPYC).", "Our DFT code, r²SCAN single point with band energies (8 atoms, 180 k-points, bands at 4 k-points): 15 s on 4 vCPUs (AMD EPYC).", "Our DFT code, r²SCAN DFPT Γ-point phonons, permittivity and Born charges with their ground state (8 atoms, 128 k-points, further k-points of its own for the field's response): 28 s on 16 vCPUs (AMD EPYC).", "pydefect, finite-size charge corrections, 56 runs: 1 to 4 s each on 4 vCPUs, summing to 2.6 min.", "Its runs, timed or not, include those on the perfect crystal, and the semilocal search for the defect's structures."]}}